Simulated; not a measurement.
{"material": "amorphous Ge₃₁Sb₂₃Se₂₅Te₂₁", "nominal_atomic_percent": {"Ge": 31.0, "Sb": 23.0, "Se": 25.0, "Te": 21.0}, "how_its_cells_were_made": "A learned potential (a NEP) cooled 6 melts of about 100 atoms (starting temperature 1200 K) at 0.7 K/ps, under 0.3 GPa, and another, PET-MAD, annealed them. VASP, in r²SCAN+rVV10 without spin, then relaxed each glass's atoms and volume at 0 K. The melts were cooled under a load, which was chosen to bring six trial glasses near their measured densities. So fast a quench leaves more disorder than a real glass has, and the composition may really crystallise or unmix.", "cell": "Number 6 of 6. One cell's values scatter about the glass's.", "atoms_in_the_cell": {"Ge": 32, "Sb": 24, "Se": 26, "Te": 22}, "structure": {"method": "A learned potential's quench, last relaxed in r²SCAN+rVV10 by our DFT code.", "cubic_cell_side_angstrom": 14.702, "positions_angstrom": {"Ge": [[1.35, 12.09, 3.86], [3.66, 12.06, 10.71], [5.93, 0.74, 12.3], [13.78, 6.14, 13.79], [2.56, 4.69, 0.29], [13.86, 9.43, 1.76], [3.84, 8.41, 12.1], [8.05, 8.13, 11.82], [13.33, 4.68, 10.05], [6.59, 9.22, 4.25], [12.33, 5.77, 1.11], [14.14, 3.71, 13.24], [8.93, 0.95, 9.06], [6.1, 9.66, 12.63], [0.81, 0.84, 6.82], [11.07, 9.67, 12.36], [1.45, 10.63, 13.78], [1.44, 14.1, 1.08], [10.54, 4.13, 11.9], [9.9, 9.96, 4.71], [14.55, 7.21, 4.58], [4.47, 3.66, 13.84], [1.52, 9.71, 6.94], [12.45, 9.49, 7.48], [7.47, 8.59, 7.63], [2.0, 14.27, 4.84], [1.75, 13.27, 9.65], [6.2, 5.87, 1.67], [13.78, 11.73, 2.8], [1.55, 6.41, 13.59], [7.78, 12.17, 10.24], [0.5, 11.93, 7.94]], "Sb": [[11.23, 2.11, 2.2], [4.09, 2.45, 3.23], [11.48, 1.4, 6.31], [2.28, 0.52, 13.46], [4.88, 13.85, 7.07], [2.47, 4.84, 2.92], [13.09, 0.87, 10.65], [0.3, 7.83, 10.2], [6.49, 4.55, 9.67], [2.54, 6.13, 11.12], [5.98, 5.24, 5.5], [7.25, 12.18, 6.91], [11.97, 5.15, 4.73], [12.61, 6.82, 11.52], [6.45, 1.34, 6.01], [9.89, 3.09, 4.56], [9.92, 4.58, 0.35], [8.82, 8.97, 1.06], [12.8, 0.25, 4.02], [9.77, 14.49, 12.97], [7.83, 2.46, 0.69], [4.16, 6.95, 3.89], [14.3, 6.0, 7.97], [7.6, 12.46, 13.03]], "Se": [[2.25, 10.12, 11.21], [13.39, 4.28, 2.66], [2.6, 12.15, 1.79], [5.58, 9.8, 6.46], [13.85, 13.82, 7.27], [0.95, 2.87, 0.2], [4.41, 13.98, 4.47], [14.03, 9.6, 5.64], [8.67, 6.21, 2.04], [5.57, 10.99, 9.75], [6.57, 3.66, 3.01], [2.21, 0.75, 8.87], [8.45, 7.85, 5.39], [9.74, 7.73, 13.61], [2.74, 8.37, 14.37], [6.36, 5.1, 13.95], [0.49, 3.49, 11.08], [9.17, 0.48, 1.58], [8.87, 14.49, 6.81], [13.9, 9.52, 14.07], [9.38, 9.65, 10.54], [1.43, 1.01, 2.94], [11.84, 12.48, 3.97], [2.74, 10.57, 5.01], [0.99, 8.2, 2.6], [11.46, 3.19, 9.66]], "Te": [[4.26, 13.12, 13.02], [2.17, 6.72, 5.96], [12.39, 1.74, 13.31], [7.88, 11.75, 4.14], [9.95, 11.43, 14.23], [13.45, 10.71, 9.57], [4.13, 3.22, 6.26], [6.48, 14.64, 9.77], [8.47, 2.29, 12.26], [13.65, 13.43, 0.8], [8.01, 3.31, 7.61], [4.13, 2.6, 11.47], [5.42, 6.68, 8.09], [11.77, 8.02, 2.41], [10.38, 10.94, 7.14], [6.07, 8.93, 0.48], [13.74, 3.28, 6.02], [0.28, 13.43, 11.85], [10.93, 13.7, 10.48], [8.87, 5.97, 10.37], [11.67, 7.04, 7.83], [4.69, 1.4, 0.48]]}}, "density": {"method": "The volume that VASP's r²SCAN+rVV10 gave after the learned potential's quench.", "known_error": "It was about 4% under the measured density in 32 chalcogenide glasses and films.", "g_per_cm3": 5.28}, "thermal_conductivity": {"method": "Calculated by the harmonic theory of Allen and Feldman, in r²SCAN+rVV10 without spin, by our plane-wave PAW DFT code. That relaxed the cell's atoms again at its volume, to 0.003 eV/Å, and found its force constants by perturbation theory, at 300 eV and Γ. They were interpolated to 4×4×4 wavevectors, with the long-ranged forces of the Born charges. A mode's diffusivity sums its couplings to the others by the heat flux, and we gave that sum's delta function a Gaussian's standard deviation of 0.33 meV, which is four spacings of the lower half of the modes. The modes have Bose–Einstein statistics, and the structure is frozen at every temperature. Anharmonicity, the long free paths of sound waves, any electrons' heat and a film's interfaces are left out.", "known_error": "It usually reads low, and it failed its check on changes. For about 35 chalcogenide glasses and films at room temperature, it gave a median of about 0.75 of the measured value, and 0.6 to 1.15 for eight in ten. Most bulk selenides read about 0.7, as did Ge₂Sb₂Te₅, the best-measured film, while one laboratory's films and two Te-rich glasses mostly read high. It followed the changes among bulk Ge–Ga–Se glasses, but among like tellurides it did worse than assuming none. Other temperatures are unchecked, and many such glasses soften or crystallise below 600 K.", "at_300_k_w_per_m_k": 0.163, "along_x_y_and_z_at_300_k_w_per_m_k": [0.16, 0.176, 0.152], "by_temperature_w_per_m_k": {"100 K": 0.15, "150 K": 0.158, "200 K": 0.161, "250 K": 0.162, "300 K": 0.163, "400 K": 0.164, "500 K": 0.164, "600 K": 0.164}}, "dielectric_response": {"method": "Perturbation theory in r²SCAN+rVV10 by our DFT code, on one shifted k-point, with the ions' part from the harmonic modes at Γ. One soft mode can dominate that part in a cell.", "known_error": "These weren't checked against measurements, and defect levels in a quenched cell's gap can inflate them. In 99 chalcogenide cells the electronic constant was a median 6% above that of a method in VASP, and the static one 9%. In this cell, the program warned that the k-points may be too few for this response.", "electronic_dielectric_constant": 16.6, "static_dielectric_constant": 34.8, "mean_born_charges_e": {"Ge": 1.89, "Sb": 1.96, "Se": -2.37, "Te": -2.09}}, "run_times": ["r²SCAN+rVV10 relaxation, perturbation theory with a field and Allen–Feldman sums in our DFT code (104 atoms): 3,256 s on 16 vCPUs (AMD EPYC)."]}